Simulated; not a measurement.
{"formula": "BaRhSn", "space_group": "P4/nmm", "property": "plasma frequency and Fermi velocity", "method": {"name": "r²SCAN", "program": "The DFT code and BoltzTraP2 26.3.1", "known_error": "In our tests on 28 metals, its plasma frequencies missed the measured ones by 13% in the median and were mostly too high, most of all in the magnets Fe and FeSn, at 1.7 and 2.6 times the measured."}, "notes": ["BoltzTraP2 interpolated the bands from 288 irreducible k-points. The sums over the Fermi surface are at 300 K, without spin–orbit coupling. The plasma frequency is Drude's, unscreened. All electrons are taken to have one mean free path λ, which isn't calculated. Correlations that make electrons heavier are left out."], "structure": {"origin_choice": 2, "cell": {"a": 4.594, "c": 8.283}, "sites": [["Ba", "2c", 0.25, 0.25, 0.3116], ["Rh", "2a", 0.75, 0.25, 0], ["Sn", "2c", 0.25, 0.25, 0.8358]], "relaxed_in": "r²SCAN", "starting_structure": "a calculated one from the Alexandria database"}, "values": {"plasma_frequency_eV": 3.19, "rms_fermi_velocity_1e5_m_per_s": 3.77, "resistivity_times_mean_free_path_1e-16_ohm_m2": 19.3, "lowest_plasma_frequency_eV": 2.76, "highest_plasma_frequency_eV": 3.39, "resistivity_times_mean_free_path_along_best_axis_1e-16_ohm_m2": 17.3, "resistivity_times_mean_free_path_along_worst_axis_1e-16_ohm_m2": 25.0}, "ground_state": {"method": "r²SCAN", "program": "dft", "energy_above_hull_meV_per_atom": 32, "magnetic_order": "none"}, "notes_on_the_results": {"notes": ["The plasma frequency is 3.39 eV in the ab plane and 2.76 along c, with a root mean square of 3.19. On their own k-mesh, these sums have 0.80 states per eV and atom at the Fermi level.", "The resistivity times λ is 17.3 × 10⁻¹⁶ Ω m² in the ab plane and 25.0 along c, with a harmonic mean of 19.3.", "The remaining notes are on the crystal's structure and ground state.", "The crystal lies 32 meV per atom above another structure of this formula, one from OQMD in space group P2_1/c."]}, "run_times": {"this_property": ["r²SCAN single point with band energies, 2 runs (6 atoms, 294 k-points): 15 s (bands at 126 k-points) and 18 s (bands at 50 k-points) on 4 vCPUs (Intel Xeon).", "r²SCAN single point with band energies, 3 runs (6 atoms, 294 k-points): from 6 s (bands at 288 k-points) to 16 s (bands at 320 k-points) on 16 vCPUs, summing to 37 s.", "BoltzTraP2, band interpolation and Boltzmann transport, 3 runs (6 atoms, 4 bands): from 3 s (50 irreducible k-points) to 3 s (288 irreducible k-points) on 4 vCPUs (AMD EPYC), summing to 9 s.", "Together these used 13 vCPU-minutes."]}}